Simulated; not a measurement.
{"formula": "AuCr3O8", "space_group": "C2/m", "property": "phonon spectrum", "method": {"name": "harmonic phonons by finite displacements in r²SCAN+U", "program": "The DFT code for the forces and phonopy 4.13 for the interpolation, with our own scripts for the force constants and sums", "known_error": "In our tests of r²SCAN on magnetic insulators, mostly with a U, the highest optical frequency at Γ, without any longitudinal shift, was typically 1% from the measured one and at worst 35% (17 crystals), and the entropy, which lacks the spins' part, up to 22% too low (4)."}, "notes": ["The force constants are from frozen waves at 8 distinct wavevectors, on a superlattice that is at least 10 Å across.", "Its magnetic state has less symmetry than its space group, as has any distortion that comes with it, which can split modes, and where it makes two kinds of one named point, the softer is listed.", "The LO–TO splitting is from Born charges and ε∞ found by perturbation theory with PBEsol+U, on the crystal as relaxed in PBEsol+U, with a U of 2.8 eV on Cr, so the longitudinal modes and the highest frequency are less sure than the rest.", "The sums over the modes are given whether or not the crystal survives to each temperature, and leave out anharmonicity, thermal expansion and the spins' part.", "An instability between the calculated wavevectors could be missed, as could a weak one to a uniform strain.", "The Debye temperature is that of a Debye spectrum with the same mean frequency, and can lie far from the usual one, which rests on the sound waves.", "Wavevectors q are in the reciprocal axes of the conventional cell.", "The values leave out spin–orbit coupling.", "The remaining notes are on the crystal's structure and ground state.", "In our tests on oxides, the gap in r²SCAN with a U missed measured ones by 0.5 eV on average, and was about as often too wide as too narrow.", "With spin–orbit coupling a gap in r²SCAN+U is usually too narrow, so it needn't be nearer the real one than the gap without.", "r²SCAN+U can choose the wrong magnetic order, or give one to a crystal that really has none."], "caution": "Some of these results are doubtful; see the notes after them.", "values": {"has_imaginary_modes": null, "highest_frequency_cm-1": 995, "optical_frequencies_at_gamma_cm-1": [62, 66, 69, 120, 122, 126, 153, 201, 209, 221, 231, 286, 298, 327, 364, 366, 378, 387, 395, 401, 410, 430, 445, 466, 480, 833, 844, 857, 879, 907, 920, 932, 973], "frequencies_at_zone_boundary_cm-1": {"q = (1, 0, 0)": [8, 23, 46, 68, 94, 110, 143, 150, 180, 183, 199, 211, 213, 236, 264, 305, 307, 339, 356, 368, 374, 399, 404, 413, 436, 438, 478, 485, 840, 863, 869, 896, 921, 925, 938, 994], "q = (1, 0, 1/2)": [18, 39, 64, 85, 86, 123, 137, 144, 155, 180, 197, 209, 218, 248, 263, 295, 315, 340, 347, 373, 384, 402, 405, 415, 425, 434, 476, 489, 842, 867, 874, 892, 921, 928, 938, 991], "q = (1/2, 1/2, 0)": [25, 42, 71, 100, 104, 125, 140, 144, 177, 178, 208, 216, 233, 253, 264, 271, 290, 342, 350, 372, 376, 407, 410, 425, 434, 436, 462, 486, 836, 857, 865, 913, 915, 924, 944, 994], "q = (0, 0, 1/2)": [26, 32, 37, 47, 77, 82, 83, 126, 141, 149, 210, 217, 218, 220, 284, 296, 332, 366, 371, 377, 387, 396, 400, 421, 428, 431, 480, 481, 835, 850, 855, 877, 924, 928, 971, 976], "q = (1/2, 1/2, 1/2)": [32, 42, 48, 78, 110, 126, 133, 155, 173, 196, 209, 218, 245, 248, 258, 272, 284, 336, 355, 374, 378, 397, 418, 427, 430, 439, 474, 478, 844, 860, 860, 905, 918, 923, 942, 994]}, "dispersion_cm-1": {"(ζ, 0, 0)": {"ζ = 0": [0, 0, 0, 62, 66, 70, 120, 122, 126, 153, 201, 209, 221, 235, 286, 310, 327, 364, 366, 378, 391, 395, 401, 410, 430, 446, 466, 489, 833, 857, 879, 887, 909, 932, 965, 973], "ζ = 1/2*": [8, 35, 44, 74, 85, 89, 127, 137, 152, 153, 198, 202, 218, 235, 287, 289, 341, 359, 360, 364, 386, 391, 402, 420, 429, 433, 475, 490, 837, 863, 865, 895, 912, 927, 950, 990], "ζ = 1": [8, 23, 46, 68, 94, 110, 143, 150, 180, 183, 199, 211, 213, 236, 264, 305, 307, 339, 356, 368, 374, 399, 404, 413, 436, 438, 478, 485, 840, 863, 869, 896, 921, 925, 938, 994]}, "(0, ζ, 0)": {"ζ = 0": [0, 0, 0, 62, 66, 69, 120, 122, 126, 153, 201, 209, 223, 231, 298, 309, 327, 364, 366, 379, 387, 395, 401, 410, 445, 455, 466, 480, 844, 857, 879, 907, 920, 932, 947, 973], "ζ = 1/2*": [29, 47, 60, 78, 103, 135, 153, 153, 159, 200, 202, 204, 234, 247, 263, 280, 315, 315, 354, 373, 375, 393, 425, 426, 428, 433, 472, 479, 834, 856, 876, 910, 917, 929, 943, 988], "ζ = 1": [8, 23, 46, 68, 94, 110, 143, 150, 180, 183, 199, 211, 213, 236, 264, 305, 307, 339, 356, 368, 374, 399, 404, 413, 436, 438, 478, 485, 840, 863, 869, 896, 921, 925, 938, 994]}, "(0, 0, ζ)": {"ζ = 0": [0, 0, 0, 62, 66, 70, 120, 122, 127, 153, 201, 209, 221, 238, 286, 298, 327, 365, 366, 378, 391, 395, 401, 410, 430, 446, 466, 486, 833, 849, 857, 879, 920, 932, 969, 973], "ζ = 1/4*": [15, 19, 43, 48, 60, 77, 106, 124, 140, 147, 205, 212, 221, 229, 285, 297, 330, 365, 368, 378, 389, 395, 401, 414, 431, 438, 473, 485, 834, 849, 856, 878, 921, 931, 970, 975], "ζ = 1/2": [26, 32, 37, 47, 77, 82, 83, 126, 141, 149, 210, 217, 218, 220, 284, 296, 332, 366, 371, 377, 387, 396, 400, 421, 428, 431, 480, 481, 835, 850, 855, 877, 924, 928, 971, 976]}}, "density_of_states": {"bin_width_cm-1": 50, "percent_of_modes": [6, 7, 9, 8, 8, 7, 5, 11, 11, 6, 0, 0, 0, 0, 0, 0, 3, 6, 9, 3]}, "mean_frequency_cm-1": 403, "mean_frequency_by_element_cm-1": {"Au": 82, "Cr": 394, "O": 447}, "debye_temperature_of_the_mean_frequency_K": 774, "widest_gap_cm-1": 341, "branch_groups": [{"branches": 26, "range_cm-1": [0, 455], "kinetic_energy_percent": {"O": 63, "Cr": 26, "Au": 11}}, {"branches": 2, "range_cm-1": [462, 491], "kinetic_energy_percent": {"O": 71, "Cr": 27}}, {"branches": 8, "range_cm-1": [832, 995], "kinetic_energy_percent": {"O": 77, "Cr": 23}}], "zero_point_energy_meV_per_atom": 75.0, "vibrational_free_energy_meV_per_atom": {"50 K": 74, "100 K": 72, "200 K": 60, "298 K": 42, "600 K": -49, "1000 K": -223}, "vibrational_entropy_J_per_K_mol_atoms": {"50 K": 2.9, "100 K": 7.0, "200 K": 14.9, "298 K": 21.4, "600 K": 35.7, "1000 K": 47.6}, "isochoric_heat_capacity_J_per_K_mol_atoms": {"50 K": 4.0, "100 K": 8.3, "200 K": 14.5, "298 K": 18.0, "600 K": 22.4, "1000 K": 23.9}, "isochoric_specific_heat_at_298_K_J_per_g_K": 0.449, "mean_on_site_force_constant_N_per_m": {"Au": 178, "Cr": 723, "O": 269}, "rms_displacement_along_one_axis_at_298_K_Å": null, "rms_displacement_along_one_axis_at_0_K_Å": null, "rms_displacement_by_axis_at_298_K_Å": null}, "structure": {"cell": {"a": 8.612, "b": 5.435, "c": 7.961, "beta": 99.88}, "sites": [["Au", "2a", 0, 0, 0], ["Cr", "2c", 0, 0, 0.5], ["Cr", "4i", 0.3262, 0, 0.3013], ["O", "4i", 0.2108, 0, 0.4432], ["O", "4i", 0.2243, 0, 0.1069], ["O", "8j", 0.0609, 0.2509, 0.6744]], "relaxed_in": "r²SCAN+U (U = 1 eV on Cr)", "starting_structure": "a calculated one from the Materials Project"}, "ground_state": {"method": "r²SCAN+U", "program": "dft", "energy_above_hull_meV_per_atom": 60, "magnetic_order": "antiferromagnetic"}, "notes_on_the_results": {"notes": ["No mode is imaginary at the wavevectors that were calculated. Between them the interpolation dips to 27i cm⁻¹ in a few modes, which is probably its own error. Calculated directly at q = (1/2, 0, −1/4), where it gave 26i, the lowest mode is 26 cm⁻¹.", "The mode of 8 cm⁻¹ at the zone-boundary point q = (1, 0, 0) is within the calculation's noise of zero, and so might be imaginary.", "The optical frequencies at Γ are without the shift of the longitudinal modes, which takes none above the highest.", "The zone's boundary is listed only where a wave doubles the cell. The softest mode there has 93% of its kinetic energy on O. O moves furthest.", "The displacements are unsettled and may be far off, and the sums at 50 to 200 K are less sure than the rest, since they rest on the longest waves, which the interpolation makes too soft.", "The forces are those of its calculated antiferromagnetic order at 0 K.", "The dispersion's lines are in the reciprocal axes of the conventional cell, and run from Γ up to the wave that doubles the primitive cell. A point with * is interpolated, which is least sure for the lowest branches, and can make a real mode imaginary. At ζ = 0 the longitudinal modes have their shift for that direction. The moments make some equivalent directions unlike. Each line is only one of those, and its indices don't say which. Here the interpolation may well make the lowest modes too soft."]}, "run_times": {"this_property": ["r²SCAN+U single point, 197 runs (spin-polarised): from 16 s (24 atoms, 72 k-points) to 2.2 min (96 atoms, 18 k-points) on 16 vCPUs, summing to 2.6 h.", "PBEsol+U single point, 2 runs (24 atoms, spin-polarised): 8 s (30 k-points) and 21 s (112 k-points) on 16 vCPUs.", "PBEsol+U relaxation (24 atoms, 30 k-points, spin-polarised, 10 steps): 30 s on 16 vCPUs (Intel Xeon).", "PBEsol+U single point with band energies, 3 runs (24 atoms, 112 k-points, spin-polarised): from 14 s (bands at 15 k-points) to 33 s (bands at 113 k-points) on 16 vCPUs (AMD EPYC), summing to 68 s.", "PBEsol+U DFPT permittivity and Born charges with their ground state (24 atoms, 72 k-points, further k-points of its own for the field's response, spin-polarised): 98 s on 16 vCPUs (AMD EPYC).", "phonopy, phonon spectrum and thermal properties from given force constants (12 atoms): 6 s on 4 vCPUs (AMD EPYC).", "phonopy, phonon density of states from given force constants (12 atoms): 3 s on 4 vCPUs (AMD EPYC).", "phonopy, phonon dispersion from given force constants (12 atoms): 2 s on 4 vCPUs (AMD EPYC).", "Together these used 42 vCPU-hours."]}}